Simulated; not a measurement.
{"formula": "Ba5Rh3", "space_group": "P6_3/mcm", "property": "electric field gradients and quadrupole couplings", "method": {"name": "r²SCAN", "program": "dft", "known_error": "In our tests on 74 crystals, 83 quadrupole couplings of various elements lay typically 10% from the measured ones, and within 25% four times in five, though small ones can be far off."}, "notes": ["The gradients are for atoms at rest. Vzz is the tensor's principal value of largest size. A coupling is the size of eQVzz/h, for the isotope's tabulated quadrupole moment Q (Stone, IAEA, INDC(NDS)-0833, 2021). A site's number counts its element's sites in the structure's order."], "caution": "Some of these results are doubtful; see the notes after them.", "structure": {"cell": {"a": 8.957, "c": 7.394}, "sites": [["Ba", "4d", "1/3", "2/3", 0], ["Ba", "6g", 0.2668, 0, 0.25], ["Rh", "6g", 0.6234, 0, 0.25]], "relaxed_in": "r²SCAN", "starting_structure": "a calculated one from the Alexandria database"}, "values": {"sites": {"Ba1": {"Vzz_1e21_V_per_m2": 6.81, "asymmetry": 0.0, "Vzz_axis": "along c (towards a neighbouring Ba)", "isotope": "137Ba", "quadrupole_coupling_size_MHz": 38.8, "highest_NQR_line_MHz": 19.4}, "Ba2": {"Vzz_1e21_V_per_m2": -4.25, "asymmetry": 0.5, "Vzz_axis": "along c", "isotope": "137Ba", "quadrupole_coupling_size_MHz": 24.3, "highest_NQR_line_MHz": 12.6}, "Rh": {"Vzz_1e21_V_per_m2": -3.39, "asymmetry": 0.12}}}, "ground_state": {"method": "r²SCAN", "program": "dft", "energy_above_hull_meV_per_atom": 61, "magnetic_order": "none"}, "notes_on_the_results": {"notes": ["At Rh, a coarser mesh of k-points may change the gradient by up to a quarter, or by 0.04 × 10²¹ V/m² where it is small."]}, "run_times": {"this_property": ["r²SCAN single point with electric field gradients, 2 runs (16 atoms): 10 s (252 k-points) and 17 s (441 k-points) on 16 vCPUs (Intel Xeon)."]}}